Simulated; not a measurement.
{"material": "amorphous Ta₇₇Sc₁₆Hf₇ oxide", "family": "amorphous high-κ oxides", "design": {"base": "Ta", "second": "Sc", "second_percent": 16, "third": "Hf", "third_percent": 7, "fourth": null, "fourth_percent": 0, "nitrogen": 0}, "nominal_atomic_percent": {"Hf": 2.12, "O": 69.74, "Sc": 4.84, "Ta": 23.3}, "method": "One cell of this glass, which learned potentials quenched from the melt and DFT then relaxed. One cell's values scatter about the glass's. Springs kept the hot anions from pairing. So fast a quench leaves more disorder than a real glass has, and the composition may really crystallise or unmix. VASP then calculated the cells in r²SCAN+rVV10 at one k-point, without spin. A cell counts as relaxed if no force is over 0.15 eV/Å. A learned potential proposes how the ions follow a strain or a field, and directions in which it slides are pinned. That can leave one cell's modulus a fifth too high. The moduli are Voigt's averages, an upper bound. Neighbours are counted within 1.32 times the cation's usual distance to its three nearest anions, and their means are over the cations. The mean bond length averages each kind of bond's median. The formation energy is from the elements' crystals and molecules, whose runs had their own cutoff and k-meshes, with no correction. The electrons' responses are plain r²SCAN's. The spectrum is of independent electrons on a finer mesh, with the empty bands raised by HSE06's shift. Tauc's line is fitted where α is 30,000 to 200,000 per cm, and no gap is given where it ends well below the cells' lowest transitions. The index is at 633 nm, from ε∞ in a finite field, with that spectrum's dispersion.", "check_against_measurements": {"summary": "Against measurements on dense films and bulk glasses of oxides and oxynitrides, this method's mean error, and its root-mean-square error in a change, were: density 1% low and 5% (45 cases); Young's modulus 18% low and 21% (29 cases); index 1% high and 3% (34 cases); dielectric constant κ 3% low and 37% (76 cases); Tauc gap 13% low and 23% (31 cases, and 1 with no value). Over amorphous materials of all sorts, they were 1% high and 2% for 50 bond lengths, and 1% high and 13% for 53 coordination numbers. No formation energy or thermal conductivity was compared.", "properties": {"density": {"bar": "met", "least_change_taken_as_resolved": "12%"}, "Young's modulus": {"bar": "missed, with an error in a change of 21% (23% among films), against a bar of 11% and 64% for predicting no change", "least_change_taken_as_resolved": "26%"}, "refractive index": {"bar": "missed, with an error in a change of 4.1% among films, against a bar of 3.5% and 19% for predicting no change", "least_change_taken_as_resolved": "7%"}, "dielectric constant κ": {"bar": "missed, with an error in a change of 37% (45% among films), against a bar of 15% and 90% for predicting no change", "least_change_taken_as_resolved": "57%"}, "Tauc gap": {"bar": "missed, with an error in a change of 23%, against a bar of 9% and 39% for predicting no change", "least_change_taken_as_resolved": "26%"}, "mean bond length": {"bar": "missed, with an error in a change of 2.7% among films, against a bar of 2% and 22% for predicting no change", "least_change_taken_as_resolved": "4%"}, "mean coordination number": {"bar": "missed, with an error in a change of 13% (15% among films), against a bar of 10% and 69% for predicting no change", "least_change_taken_as_resolved": "17%"}}}, "atoms_in_the_cell": {"Hf": 2, "O": 70, "Sc": 4, "Ta": 24}, "density_g_per_cm3": 7.725, "youngs_modulus_gpa": 143.611, "mean_coordination": 6.0, "mean_bond_length_angstrom": 2.005, "formation_energy_ev_per_atom": -3.181, "bulk_modulus_gpa": 103.257, "shear_modulus_gpa": 56.62, "failures": [], "structure_from_the_learned_potential": {"cubic_cell_side_angstrom": 10.916, "positions_angstrom": {"Hf": [[8.21, 6.88, 0.039], [2.525, 7.442, 0.009]], "O": [[8.766, 10.138, 7.947], [4.209, 10.723, 8.46], [3.936, 2.735, 8.922], [2.356, 7.477, 6.88], [1.555, 0.658, 10.619], [9.58, 8.108, 9.866], [0.913, 4.178, 1.726], [4.036, 0.966, 0.354], [6.455, 8.58, 4.451], [7.356, 4.882, 0.106], [4.235, 8.226, 3.158], [3.78, 7.726, 9.317], [8.842, 8.557, 1.209], [5.424, 5.316, 2.836], [7.931, 7.918, 6.509], [7.63, 6.439, 4.416], [5.602, 2.958, 6.428], [5.865, 0.581, 2.164], [6.071, 5.769, 7.291], [8.814, 4.136, 2.764], [0.742, 7.83, 1.518], [5.556, 0.055, 4.856], [6.258, 2.382, 9.239], [0.336, 0.788, 8.125], [10.087, 2.651, 0.427], [7.249, 6.642, 1.842], [3.729, 4.782, 7.574], [10.827, 8.491, 7.383], [6.694, 9.247, 2.16], [9.034, 1.624, 9.082], [5.118, 3.508, 1.059], [9.43, 8.992, 3.773], [2.901, 4.427, 3.637], [1.589, 5.717, 10.268], [6.399, 10.753, 10.235], [0.984, 9.395, 4.172], [1.156, 3.122, 9.692], [8.852, 0.314, 2.484], [5.937, 7.189, 10.83], [9.747, 6.306, 7.731], [7.573, 4.055, 8.201], [2.158, 2.401, 6.986], [7.682, 2.167, 3.893], [4.955, 2.527, 3.835], [5.177, 5.173, 9.651], [9.662, 6.718, 2.973], [9.78, 4.231, 9.445], [3.761, 6.29, 1.26], [10.817, 6.726, 5.152], [5.323, 8.158, 7.25], [1.134, 8.716, 10.068], [3.131, 9.268, 0.771], [3.594, 10.858, 2.894], [10.686, 1.972, 2.972], [0.96, 4.961, 7.454], [7.683, 1.954, 0.852], [7.464, 7.342, 9.001], [1.975, 6.813, 3.598], [10.011, 2.773, 6.954], [9.921, 10.786, 10.745], [2.607, 2.083, 2.08], [8.666, 4.681, 5.776], [10.381, 0.354, 5.73], [1.634, 1.645, 4.593], [4.674, 6.483, 5.038], [9.892, 5.864, 0.455], [0.152, 4.248, 4.337], [0.67, 10.37, 1.802], [2.437, 10.363, 6.433], [7.599, 1.23, 6.429]], "Sc": [[8.054, 3.133, 10.136], [7.517, 10.754, 0.981], [3.501, 9.027, 7.575], [10.512, 10.831, 3.626]], "Ta": [[6.324, 7.061, 5.818], [9.22, 0.97, 7.27], [10.63, 9.063, 0.294], [4.567, 2.05, 2.077], [9.436, 5.198, 4.152], [9.295, 4.404, 7.586], [5.442, 3.839, 8.094], [3.801, 6.252, 3.367], [0.669, 6.813, 6.868], [5.228, 9.817, 3.299], [0.409, 7.818, 3.479], [2.441, 10.862, 1.313], [10.903, 1.405, 9.968], [6.289, 1.777, 5.053], [5.537, 6.933, 8.928], [1.475, 3.24, 3.34], [9.015, 8.285, 7.969], [5.694, 5.459, 0.983], [1.312, 0.837, 6.273], [2.313, 3.735, 8.199], [0.219, 4.579, 0.026], [5.017, 0.913, 9.652], [8.911, 2.237, 2.304], [7.928, 7.971, 3.127]]}}, "structure_relaxed_by_dft": {"cubic_cell_side_angstrom": 10.885, "positions_angstrom": {"Hf": [[8.218, 6.872, 0.003], [2.492, 7.36, 10.855]], "O": [[8.649, 10.128, 7.86], [4.24, 10.722, 8.393], [3.935, 2.798, 8.972], [2.358, 7.471, 6.878], [1.465, 0.438, 10.545], [9.456, 8.242, 9.837], [0.912, 4.213, 1.733], [3.952, 0.935, 0.327], [6.452, 8.561, 4.429], [7.393, 4.88, 0.087], [4.273, 8.186, 3.088], [3.764, 7.729, 9.292], [8.904, 8.507, 1.238], [5.435, 5.281, 2.809], [7.947, 7.838, 6.453], [7.601, 6.407, 4.358], [5.525, 2.968, 6.403], [5.837, 0.572, 2.122], [6.051, 5.757, 7.266], [8.774, 4.125, 2.749], [0.795, 7.772, 1.507], [5.519, 0.046, 4.837], [6.258, 2.378, 9.184], [0.274, 0.734, 8.13], [10.055, 2.654, 0.475], [7.255, 6.633, 1.802], [3.72, 4.825, 7.586], [10.777, 8.518, 7.295], [6.732, 9.225, 2.129], [8.994, 1.602, 9.065], [5.125, 3.472, 1.031], [9.437, 8.941, 3.79], [2.902, 4.422, 3.602], [1.749, 5.452, 10.063], [6.356, 10.752, 10.234], [1.012, 9.38, 4.175], [1.128, 2.976, 9.749], [8.781, 0.312, 2.564], [5.942, 7.192, 10.798], [9.772, 6.326, 7.809], [7.56, 4.055, 8.166], [2.072, 2.472, 7.186], [7.604, 2.204, 3.873], [4.862, 2.51, 3.81], [5.197, 5.175, 9.649], [9.667, 6.681, 2.928], [9.754, 4.152, 9.429], [3.748, 6.236, 1.226], [10.776, 6.71, 5.139], [5.325, 8.143, 7.216], [1.062, 8.499, 9.97], [3.068, 9.172, 0.751], [3.587, 10.819, 2.854], [10.67, 1.951, 2.988], [0.897, 4.934, 7.424], [7.687, 1.93, 0.847], [7.451, 7.289, 8.943], [2.005, 6.812, 3.644], [9.989, 2.772, 6.919], [9.784, 10.763, 10.805], [2.539, 2.049, 2.057], [8.649, 4.744, 5.796], [10.364, 0.405, 5.718], [1.682, 1.755, 4.676], [4.668, 6.446, 5.006], [9.982, 5.931, 0.308], [0.144, 4.24, 4.327], [0.625, 10.29, 1.815], [2.429, 10.408, 6.471], [7.545, 1.282, 6.392]], "Sc": [[8.013, 3.12, 10.1], [7.579, 10.715, 0.929], [3.495, 9.027, 7.541], [10.472, 10.786, 3.665]], "Ta": [[6.31, 7.046, 5.784], [9.165, 0.982, 7.224], [10.63, 9.04, 0.32], [4.52, 2.021, 2.048], [9.404, 5.196, 4.134], [9.311, 4.416, 7.573], [5.446, 3.857, 8.063], [3.808, 6.23, 3.324], [0.661, 6.815, 6.854], [5.251, 9.794, 3.254], [0.431, 7.798, 3.474], [2.413, 10.791, 1.296], [10.816, 1.357, 9.96], [6.213, 1.79, 5.025], [5.526, 6.936, 8.897], [1.481, 3.224, 3.356], [8.987, 8.291, 7.925], [5.713, 5.439, 0.958], [1.316, 0.935, 6.354], [2.305, 3.886, 8.361], [0.237, 4.496, 0.023], [4.985, 0.946, 9.616], [8.887, 2.226, 2.321], [7.931, 7.941, 3.105]]}}, "run_times": ["melt and quench on the learned potential PET-MAD-S 1.6 (with VASP's single points, to correct its pressure), 6 runs (99 to 100 atoms): 3,561 to 4,285 s each on 4 vCPUs (Intel Xeon).", "r²SCAN+rVV10 relaxation in VASP, 6 runs (99 to 100 atoms): 727 to 2,853 s each on 16 vCPUs (AMD EPYC, Intel Xeon).", "r²SCAN response to a field in VASP, 4 runs (99 atoms): 1,836 to 2,640 s each on 16 vCPUs (AMD EPYC, Intel Xeon).", "r²SCAN+rVV10 force constants in VASP, 4 runs (99 atoms): 722 to 962 s each on 16 vCPUs (AMD EPYC).", "r²SCAN+rVV10 elastic constants in VASP, 6 runs (99 to 100 atoms): 1,119 to 1,701 s each on 16 vCPUs (AMD EPYC, Intel Xeon).", "HSE06 levels in VASP, 4 runs (99 atoms): 286 to 364 s each on 16 vCPUs (AMD EPYC, Intel Xeon).", "r²SCAN optical spectrum in VASP, 4 runs (99 atoms): 674 to 930 s each on 16 vCPUs (Intel Xeon).", "r²SCAN response to a field in VASP (again, by damped steps, as the Born charges had missed their sum rule) (99 atoms): 2,660 s on 16 vCPUs (Intel Xeon)."]}